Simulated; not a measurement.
{"formula": "Cd3TeO6", "space_group": "P2_1/c", "property": "refractive index and optical absorption", "method": {"name": "r²SCAN by independent particles, moved to HSE06's gap, without excitons, local fields, phonons or spin–orbit coupling", "program": "dft", "known_error": "In our tests on 54 crystals with direct gaps over 1.2 eV, it missed the refractive index measured below the gap by 3% on average, while Abbe numbers were about a quarter too high, and absorption near the edge was often only half the measured."}, "notes": ["If p, d or f levels of Te form a band edge, spin–orbit coupling mixes them, which can brighten a weak or forbidden transition, though not one that parity forbids, and can shrink the spread between polarisations.", "The onsets share the error of HSE06's gap. In our tests on 31 oxides and halides of Zn, Cd, Ga, In, Ge, Sn or Sb, HSE06's gap was nearly always narrower than the measured one, by 0.55 eV on average.", "The remaining notes are on the crystal's structure and ground state.", "A real form can lie above another if it is made at high pressure or temperature. DFT can also misrank two forms, as r²SCAN puts rutile above anatase, and hcp Co above bcc.", "The gap of an oxide of Zn, Cd, In or tetravalent Sn in r²SCAN is often half the real one."], "structure": {"cell": {"a": 5.506, "b": 5.66, "c": 9.757, "beta": 124.36}, "sites": [["Cd", "2a", 0, 0, 0], ["Cd", "4e", 0.2288, 0.0471, 0.7418], ["Te", "2d", 0.5, 0, 0.5], ["O", "4e", 0.1607, 0.1767, 0.4495], ["O", "4e", 0.2529, 0.7211, 0.419], ["O", "4e", 0.3981, 0.0728, 0.278]], "relaxed_in": "r²SCAN", "starting_structure": "a calculated one from the Materials Project"}, "values": {"refractive_index_at_long_wavelengths": 2.03, "electronic_permittivity": 4.13, "refractive_index_at_589_nm": 2.09, "refractive_index_at_589_nm_by_polarisation": {"at 55° from c": 2.09, "at 20° from a": 2.09, "along b": 2.1}, "birefringence_at_long_wavelengths": 0.021, "birefringence_at_589_nm": 0.018, "abbe_number": null, "onset_of_direct_absorption_at_1_per_μm_eV": 3.26, "onset_above_band_gap_eV": 0.88, "onset_of_direct_absorption_at_10_per_μm_eV": 3.92, "direct_absorption_at_589_nm_per_μm": 0, "efficiency_of_an_ideal_solar_cell_0.5_μm_thick_by_direct_absorption_percent": 3.3}, "ground_state": {"method": "r²SCAN", "program": "dft", "energy_above_hull_meV_per_atom": 10, "magnetic_order": "none"}, "notes_on_the_results": {"notes": ["Every transition is moved up by 1.02 eV, which makes the least direct gap 2.38 eV, as in HSE06. That is also its band gap.", "The transition across r²SCAN's least direct gap, at Γ, is forbidden or nearly so: its Kane energy 2|p|²/m is under 0.01 eV. The first transition at that point whose mean Kane energy is 1 eV or more lies 0.89 eV higher.", "Direct absorption that is under 1 per μm, but can still matter in a thick piece, begins at the least direct gap of 2.38 eV.", "Some polarisation reaches 1 per μm at 3.24 eV, and at 3.44 eV all of them do, a spread of 0.21 eV. The first polarisation lies nearly perpendicular to the ab plane and the last at 3° from a, 90° apart.", "Up to 9 eV, the mean ε₂, smoothed by 0.1 eV, has a peak of 2.6 at 6.8 eV.", "The mean index rises by 0.0556 from 656 to 486 nm, for an Abbe number of 19.7, which doesn't count, since the crystal absorbs at or near those wavelengths.", "Sunlight (AM1.5G) offers 7.8 mA/cm² above the band gap of 2.38 eV, of which a film 500 nm thick on a mirror, with no reflection at its front, absorbs 1.7. With only the radiative loss of a perfect absorber with that gap, a film's efficiency would be 3.3%.", "The remaining notes are on the crystal's structure and ground state.", "The crystal lies 10 meV per atom above another structure of this formula, one from OQMD in space group R-3."]}, "run_times": {"this_property": ["HSE06 single point with band energies (20 atoms, 75 k-points, bands at 7 k-points): 41 s on 16 vCPUs (AMD EPYC).", "r²SCAN single point with independent-particle optics (20 atoms, 72 k-points, 36-point k-mesh for the optics, 169 bands, k·p interpolation between the k-points): 84 s on 4 vCPUs (Intel Xeon).", "r²SCAN single point with independent-particle optics (20 atoms, 72 k-points, 1 k-point for the optics, 26 empty bands): 34 s on 4 vCPUs (Intel Xeon).", "Together these used 19 vCPU-minutes."]}}